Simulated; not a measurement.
{"material": "amorphous SiO₂/largely crystalline HfO₂ with an oxide layer of 75% Sr and 25% Pr", "family": "dipole layers between amorphous silica and largely crystalline hafnia", "design": {"dopant": "Sr", "codopant": "Pr", "share": 25}, "added_cations_1e14_per_cm2": {"Pr": 1.81, "Sr": 5.44}, "method": "Learned potentials made this structure. NEP89 quenched the two films, and PET-MAD relaxed them, and then, with every mass set to 25 u, melted the middle of the stack at 5000 K, held it at 3200 K for 4.5 ps, cooled it to 1400 K in 9 ps and then to 100 K, and relaxed it. r²SCAN in our DFT code at 500 eV (PAW, Γ point, dipole correction) then relaxed it for up to 12 steps, towards 0.12 eV/Å. Atoms tagged 0 stayed where the potentials put them, and those tagged 2 moved as one body. The undoped stacks' and crystalline oxides' values were calculated beforehand in our DFT code, with the same PAW files. A threshold shift is the vacuum step of a blank, which is the same stack with a layer of HfO₂, less this stack's. The learned potential is poor for open 4f shells, so it melted La in place of Pr, and only the DFT relaxation tells the two apart. There Pr is trivalent, with its 4f electrons held in the core, so their levels are left out of the gap.", "check_against_measurements": "This method missed its check: for six elements, differences between mean shifts were 0.32 V off, where 0.25 was allowed and predicting no change gives 0.44. That supports a large change's direction, and not its size. The other quantities are unchecked. No measured shift was compared for Pr. Measured with Sr alone, in other stacks: the most negative of five caps of unknown dose (Kirsch et al., Applied Physics Letters, 2008), whose shifts were 0.25 to 0.6 V in size (Sivasubramani et al., VLSI Symposium 2007).", "limits": "There is no silicon channel, gate metal or fixed charge, and the layer was put at the interface by hand. The potentials have no explicit long-range electrostatics. PET-MAD's energies favour large dipoles more than r²SCAN's do, so it probably exaggerates differences between layers. The slab's free faces can set its gap. The melt's height is fixed by an assumed volume for each oxide, which the added thickness mostly repeats.", "note": "This is one small glass. Its step scatters from glass to glass by 0.6 to 1.2 V, depending on the layer, so only the mean of many is a prediction. A state's shares are as our DFT code divides it among the atoms, and another division would give other shares.", "caution": "Some of these results are doubtful; see the notes after them.", "zero_of_the_shifts": "The blank only adds HfO₂ to HfO₂, which should shift nothing, yet its vacuum step lies 0.26 ± 0.05 V from that of the stack with no layer, for an unknown cause. So the zero of these shifts is unsure by about that much, and those from the blank were mostly more negative than the measured ones.", "threshold_shift_of_all_cells_V": {"mean": -0.888, "standard_error": 0.077, "cells": 127, "mean_from_the_stack_with_no_layer": -0.621}, "r2SCAN": {"vacuum_step_hafnia_less_silica_eV": -0.706, "slab_gap_eV": 4.216, "highest_filled_state_shares": {"Si": 0.0, "O": 0.95, "Hf": 0.05, "Pr": 0.0, "Sr": 0.01}, "lowest_empty_state_shares": {"Si": 0.02, "O": 0.49, "Hf": 0.33, "Pr": 0.02, "Sr": 0.14}, "threshold_shift_V": -1.377, "largest_force_left_eV_per_angstrom": 0.12, "dopants": {"Pr": {"effective_coordination_number": 4.84, "oxygen_bond_angstrom": 2.4, "share_of_its_oxygens_on_Si": 0.73, "share_of_its_oxygens_on_Hf": 0.55}, "Sr": {"effective_coordination_number": 5.1, "oxygen_bond_angstrom": 2.498, "share_of_its_oxygens_on_Si": 0.63, "share_of_its_oxygens_on_Hf": 0.67}}, "Si_O_Si_bridges": 37, "oxygens_on_one_Si": 22, "O_O_bonds": 0}, "structure_from_the_learned_potentials": {"cell_angstrom": [10.5, 10.5, 29.0], "elements": "Si Si Si O O Si O Si O O O O O Si O Si O Si O O O Si O O Si O O O O O Si Si Si O Si Si O Si O O O O Si O Si O O O O O Si Si O O O Si Si O O O Si O O Si O O O O O O O O Hf O O O Hf O O O O O O O O O O O Hf Hf O O O O Hf O Hf Hf Hf Hf Hf O O O O Hf O Hf O Hf Hf O O O O Hf O O Hf O Hf Hf Hf O O Hf Hf O Hf Hf O O O O Hf O O O O O O O O O O O Pr O O O Sr Sr Sr O O Sr Pr Sr Sr O O", "tags": "10000010011110101010001000001111110011000001101000111111111011110110100012221221221222211111122111212121121212221121112221122111221221211122122111111111111111111", "positions_angstrom": [[4.294, 6.842, 11.969], [4.351, 6.326, 8.813], [2.448, 8.462, 7.964], [2.838, 4.144, 6.124], [7.627, 9.33, 5.266], [5.653, 1.527, 7.714], [4.888, 0.992, 9.01], [7.677, 0.293, 5.961], [6.146, 0.677, 6.394], [2.458, 3.02, 17.654], [0.138, 7.85, 16.05], [4.002, 6.345, 10.405], [4.549, 8.516, 11.891], [7.079, 5.138, 6.067], [8.315, 10.169, 11.753], [1.261, 4.443, 6.374], [1.58, 1.685, 13.37], [0.442, 7.311, 6.315], [3.278, 0.224, 10.763], [1.574, 8.473, 6.581], [0.241, 3.421, 5.573], [9.214, 2.897, 5.889], [3.839, 0.999, 15.907], [8.537, 1.519, 5.23], [8.112, 7.9, 5.896], [5.745, 7.101, 8.655], [7.882, 7.853, 7.517], [10.353, 6.924, 7.766], [0.424, 3.465, 10.252], [2.947, 3.808, 10.033], [0.025, 7.5, 9.327], [9.485, 10.282, 10.664], [7.017, 8.585, 17.263], [10.456, 6.18, 10.296], [7.291, 6.694, 8.506], [4.309, 4.074, 6.803], [2.35, 9.096, 15.662], [2.783, 10.438, 16.462], [3.362, 9.729, 8.312], [4.557, 2.524, 7.115], [8.149, 4.062, 5.505], [8.451, 0.153, 7.379], [8.473, 1.536, 8.247], [9.596, 8.748, 9.954], [3.3, 0.625, 9.201], [7.405, 5.312, 7.658], [1.472, 8.248, 9.264], [3.285, 7.091, 7.878], [7.002, 2.208, 8.317], [9.685, 7.836, 5.462], [3.757, 9.958, 12.111], [10.079, 4.694, 10.929], [7.765, 6.52, 9.994], [3.163, 6.387, 13.016], [8.558, 4.227, 11.016], [5.195, 1.901, 13.542], [1.106, 0.245, 12.85], [9.092, 1.013, 9.64], [3.976, 2.866, 14.091], [4.376, 4.826, 8.237], [10.161, 4.417, 14.03], [5.76, 6.179, 12.266], [0.169, 4.762, 12.476], [1.689, 3.36, 9.196], [0.984, 4.418, 7.994], [2.135, 1.729, 8.789], [2.356, 9.664, 12.853], [9.368, 2.627, 7.487], [0.388, 0.243, 11.364], [7.318, 6.586, 5.332], [1.026, 5.926, 5.736], [5.529, 4.662, 5.877], [1.239, 9.918, 19.642], [3.795, 6.366, 21.947], [6.282, 1.12, 23.706], [3.795, 9.865, 21.949], [6.192, 2.974, 19.63], [6.324, 6.366, 21.75], [1.077, 6.362, 21.771], [4.991, 4.64, 20.086], [6.281, 4.617, 23.704], [3.482, 1.112, 23.767], [7.8, 2.356, 18.498], [8.722, 8.114, 23.77], [1.036, 4.612, 23.727], [6.282, 8.122, 23.7], [9.051, 2.859, 21.955], [10.361, 2.743, 18.121], [2.513, 2.722, 15.559], [0.197, 9.815, 15.806], [5.163, 7.976, 20.026], [10.377, 4.566, 20.108], [5.022, 6.285, 17.995], [6.324, 9.873, 21.746], [2.333, 6.363, 23.35], [9.213, 0.66, 16.052], [3.678, 4.668, 17.983], [9.096, 6.619, 16.372], [10.169, 1.111, 22.25], [9.284, 0.994, 18.025], [7.574, 9.864, 23.334], [2.494, 6.622, 17.712], [1.078, 9.864, 21.769], [1.461, 0.916, 16.22], [5.312, 3.393, 17.794], [2.333, 2.862, 23.35], [2.341, 8.129, 19.77], [10.166, 4.611, 22.252], [7.493, 7.446, 18.386], [7.574, 6.364, 23.337], [2.333, 9.863, 23.351], [9.051, 9.862, 21.953], [7.572, 4.724, 19.733], [5.338, 1.277, 19.976], [6.326, 2.862, 21.747], [1.387, 2.951, 19.502], [2.348, 4.77, 19.572], [0.137, 9.911, 17.937], [7.574, 2.86, 23.336], [3.482, 8.113, 23.766], [4.913, 4.616, 22.231], [3.872, 8.039, 18.412], [9.044, 4.264, 18.492], [1.079, 2.857, 21.768], [3.797, 2.864, 21.951], [1.043, 6.469, 19.541], [6.229, 6.243, 19.592], [10.184, 5.981, 18.006], [4.912, 8.117, 22.228], [4.914, 1.115, 22.23], [1.115, 4.037, 14.762], [1.038, 8.114, 23.727], [8.72, 4.61, 23.768], [5.425, 8.862, 17.202], [10.167, 8.113, 22.252], [8.103, 4.904, 16.815], [9.946, 0.729, 20.022], [10.299, 8.088, 20.145], [1.038, 1.115, 23.727], [8.724, 1.11, 23.769], [9.888, 5.897, 14.682], [9.052, 6.363, 21.958], [3.48, 4.615, 23.765], [7.72, 8.043, 15.909], [6.275, 1.763, 14.746], [3.062, 9.935, 17.999], [2.041, 6.608, 15.23], [10.486, 10.086, 13.836], [7.639, 10.007, 17.844], [2.106, 1.173, 19.835], [5.64, 0.905, 17.362], [2.478, 3.777, 12.305], [7.316, 8.05, 11.711], [5.844, 2.785, 12.326], [8.917, 3.476, 14.14], [8.465, 1.227, 13.748], [6.41, 4.32, 10.794], [6.187, 4.114, 15.492], [7.912, 9.245, 20.037], [3.461, 4.654, 15.954], [4.752, 0.423, 12.95]]}, "structure_after_r2SCAN": {"cell_angstrom": [10.5, 10.5, 29.0], "elements": "Si Si Si O O Si O Si O O O O O Si O Si O Si O O O Si O O Si O O O O O Si Si Si O Si Si O Si O O O O Si O Si O O O O O Si Si O O O Si Si O O O Si O O Si O O O O O O O O Hf O O O Hf O O O O O O O O O O O Hf Hf O O O O Hf O Hf Hf Hf Hf Hf O O O O Hf O Hf O Hf Hf O O O O Hf O O Hf O Hf Hf Hf O O Hf Hf O Hf Hf O O O O Hf O O O O O O O O O O O Pr O O O Sr Sr Sr O O Sr Pr Sr Sr O O", "tags": "10000010011110101010001000001111110011000001101000111111111011110110100012221221221222211111122111212121121212221121112221122111221221211122122111111111111111111", "positions_angstrom": [[4.258, 6.778, 11.962], [4.351, 6.326, 8.813], [2.448, 8.462, 7.964], [2.838, 4.144, 6.124], [7.627, 9.33, 5.266], [5.653, 1.527, 7.714], [4.887, 0.986, 9.003], [7.677, 0.293, 5.961], [6.146, 0.677, 6.394], [2.382, 2.923, 17.413], [-0.063, 7.832, 15.871], [4.002, 6.278, 10.394], [4.518, 8.436, 11.872], [7.079, 5.138, 6.067], [8.275, 10.064, 11.663], [1.261, 4.443, 6.374], [1.524, 1.637, 13.216], [0.442, 7.311, 6.315], [3.267, 0.197, 10.727], [1.574, 8.473, 6.581], [0.241, 3.421, 5.573], [9.214, 2.897, 5.889], [3.718, 0.878, 15.608], [8.537, 1.519, 5.23], [8.112, 7.9, 5.896], [5.745, 7.101, 8.655], [7.882, 7.853, 7.517], [10.353, 6.924, 7.766], [0.456, 3.427, 10.226], [2.983, 3.732, 9.977], [0.037, 7.472, 9.31], [9.446, 10.21, 10.584], [6.858, 8.558, 16.928], [10.432, 6.134, 10.242], [7.291, 6.694, 8.506], [4.309, 4.074, 6.803], [2.216, 8.97, 15.47], [2.672, 10.331, 16.21], [3.362, 9.729, 8.312], [4.557, 2.524, 7.115], [8.149, 4.062, 5.505], [8.451, 0.153, 7.379], [8.473, 1.536, 8.247], [9.578, 8.702, 9.862], [3.296, 0.624, 9.18], [7.405, 5.312, 7.658], [1.487, 8.216, 9.269], [3.285, 7.091, 7.878], [7.002, 2.208, 8.317], [9.685, 7.836, 5.462], [3.73, 9.886, 12.055], [10.009, 4.634, 10.811], [7.725, 6.521, 10.011], [3.078, 6.33, 12.948], [8.511, 4.106, 10.787], [5.137, 1.843, 13.41], [1.063, 0.191, 12.692], [9.059, 0.997, 9.634], [3.91, 2.818, 13.902], [4.376, 4.826, 8.237], [9.999, 4.379, 13.913], [5.701, 6.07, 12.287], [0.027, 4.724, 12.376], [1.698, 3.321, 9.157], [0.984, 4.418, 7.994], [2.12, 1.7, 8.735], [2.308, 9.61, 12.752], [9.368, 2.627, 7.487], [0.385, 0.163, 11.198], [7.318, 6.586, 5.332], [1.026, 5.926, 5.736], [5.529, 4.662, 5.877], [1.133, 9.858, 19.368], [3.661, 6.298, 21.654], [6.148, 1.052, 23.413], [3.661, 9.798, 21.655], [6.072, 2.917, 19.34], [6.19, 6.299, 21.456], [0.943, 6.294, 21.477], [4.867, 4.591, 19.787], [6.147, 4.55, 23.41], [3.348, 1.045, 23.474], [7.692, 2.309, 18.241], [8.588, 8.046, 23.476], [0.902, 4.545, 23.433], [6.148, 8.055, 23.406], [8.917, 2.792, 21.661], [10.259, 2.694, 17.822], [2.396, 2.62, 15.336], [0.064, 9.765, 15.588], [5.056, 7.919, 19.727], [10.249, 4.478, 19.83], [4.895, 6.233, 17.703], [6.19, 9.806, 21.452], [2.2, 6.296, 23.056], [9.108, 0.637, 15.794], [3.555, 4.604, 17.726], [8.907, 6.621, 16.22], [10.035, 1.043, 21.956], [9.171, 0.965, 17.761], [7.441, 9.797, 23.041], [2.348, 6.549, 17.483], [0.944, 9.797, 21.475], [1.36, 0.829, 16.001], [5.208, 3.355, 17.501], [2.199, 2.794, 23.056], [2.226, 8.069, 19.513], [10.032, 4.543, 21.959], [7.382, 7.392, 18.017], [7.44, 6.296, 23.043], [2.199, 9.796, 23.057], [8.917, 9.794, 21.659], [7.449, 4.682, 19.453], [5.236, 1.215, 19.668], [6.192, 2.795, 21.453], [1.256, 2.884, 19.237], [2.221, 4.696, 19.31], [-0.009, 9.866, 17.7], [7.44, 2.793, 23.042], [3.348, 8.046, 23.472], [4.779, 4.548, 21.937], [3.744, 7.982, 18.141], [8.924, 4.197, 18.226], [0.945, 2.79, 21.474], [3.663, 2.797, 21.657], [0.93, 6.409, 19.27], [6.108, 6.18, 19.293], [10.042, 5.933, 17.778], [4.778, 8.05, 21.935], [4.78, 1.048, 21.936], [0.923, 3.914, 14.627], [0.904, 8.047, 23.433], [8.586, 4.543, 23.474], [5.268, 8.816, 16.902], [10.033, 8.046, 21.958], [7.973, 4.865, 16.566], [9.815, 0.7, 19.761], [10.163, 8.026, 19.855], [0.904, 1.047, 23.433], [8.59, 1.042, 23.475], [9.794, 5.862, 14.561], [8.918, 6.295, 21.664], [3.347, 4.547, 23.471], [7.534, 8.022, 15.554], [6.198, 1.735, 14.633], [2.931, 9.877, 17.762], [1.832, 6.508, 15.084], [10.397, 10.04, 13.621], [7.501, 9.958, 17.523], [1.978, 1.112, 19.581], [5.547, 0.898, 17.025], [2.365, 3.79, 12.207], [7.403, 7.902, 11.903], [5.844, 2.688, 12.198], [8.682, 3.524, 13.974], [8.36, 1.244, 13.53], [6.333, 4.296, 10.712], [6.09, 4.15, 15.205], [7.782, 9.2, 19.727], [3.3, 4.619, 15.708], [4.743, 0.339, 12.874]]}, "notes_on_the_results": {"known_limit": "Where our DFT code holds a lanthanide's 4f shell in the core, it uses pslibrary's PAW files with an added f projector. That projector was set by agreement with VASP, so a repeat in VASP isn't wholly independent. "}, "run_times": ["melt and quench of 2 cells with the learned potential PET-MAD, 64 runs (161 atoms): 2,069 to 5,123 s each on 4 vCPUs (AMD EPYC, Intel Xeon).", "r²SCAN relaxation in our DFT code, 127 runs (161 atoms): 134 to 1,292 s each on 16 vCPUs (AMD EPYC, Intel Xeon).", "HSE06 single point in our DFT code, 4 runs (161 atoms): 418 to 782 s each on 16 vCPUs (AMD EPYC, Intel Xeon)."]}